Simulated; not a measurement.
{"film": "hydrogenated amorphous silicon carbide (SiC:H) with 42% H", "guest": "Bi", "method": "Plane-wave PAW DFT in our DFT code, at Γ, in fixed periodic cells with one added atom of the guest. Many starts were proposed by a learned potential, and r²SCAN found every structure here, with a cutoff of 330 eV, coarse grids and a held total spin. Energies are single points at those structures, with a free spin and the program's search for lower electronic states, in r²SCAN, r²SCAN+rVV10 and PBEsol at 570 eV, and in HSE06 and DD-PBE0 at 510 eV. (The cutoffs are smooth, and the program's warnings quote their upper ends, 10% higher.) Another method may prefer another site, spin or path than r²SCAN's. DD-PBE0 is PBE0 with 1/ε∞ of exact exchange, here 0.24. A full shell with a wide gap was tested for a magnetic state only in r²SCAN. There is no spin–orbit coupling, and no thermal or zero-point term. A cell's highest filled and lowest empty Kohn–Sham levels are given where they lie at the guest, shifted for its images, which can put them outside the gap.", "cells": "The film is modelled by 5 periodic cells, with no surface, which were chosen from 12 for a low energy and a wide gap. Each was built from chosen groups, with no dangling bond, by Wooten, Winer and Weaire's bond switching on our own rough springs, at a chosen 1.95 g/cm³, so its chemistry is assumed, and a deposited film has more defects. The learned potential PET-MAD-S 1.6 then relaxed each, with or without a brief anneal, and kept whichever of 70 or more local disturbances lowered it, and r²SCAN+rVV10 relaxed it to zero stress. This record uses 3 of them.", "check_against_measurements": "We found no measured energy of solution or charge level to check these against. Ten ions' bonds in silica, two silicate glasses and As₂Se₃ were a mean of 3.7% from those in X-ray absorption, and mostly too long, which missed our mark of 3%. The measured ions have compensating charges nearby, which these lack, and six are in a glass of another composition.", "known_errors": "Cells scatter by a median 0.14 eV, and in 10 trials another seed's first search moved the stablest energy by a mean of 0.15 eV (each about 6% of a typical one), and at worst by 0.65 eV. In cells four times as large, 9 energies at charge +1 moved by a mean of 0.02 eV (about 1%), 16 at +2 by 0.10 eV (2%), and 10 at higher charges by 0.25 eV (5%), and at worst by 0.53 eV. About a tenth of charged sites have a potential that is centred away from the guest, and can be further off. VASP's r²SCAN, at the same structures, differed from 21 energies of solution by a mean of 0.04 eV (1.5%). A search twice as hard found a site over 0.1 eV lower for 16 of 81 charges, and ended that much higher for 3. Real films have rarer and deeper sites, and other defects, than a few small cells do, and their density may differ.", "film_alone": {"atoms_in_a_cell": {"Si": 40, "C": 44, "H": 60}, "density_g_per_cm3": 1.98, "r²SCAN_permittivity_at_Γ_as_a_median_of_three_cells": {"static": 5.76, "optical": 4.25}, "gap_at_Γ_eV": {"r²SCAN": 3.09, "r²SCAN+rVV10": 3.06, "PBEsol": 2.67, "HSE06": 3.7, "DD-PBE0": 4.37}}, "definitions": "An energy of solution is that of moving one atom from its own crystal (rhombohedral Bi, relaxed in each semilocal method on a dense mesh), or from the vacuum, to the lowest site found in a cell. Any electrons go to or from the middle of that method's gap. A real contact sets another Fermi level, and each eV higher adds the charge × 1 eV, so a negative energy needn't mean that the metal dissolves. A charge is the whole cell's, and needn't be the guest's oxidation state. Its images are corrected by Kumagai and Oba's scheme. Charges from −1 to +3 were tried. A learned potential relaxed over 100 starts in a cell, in its voids and its bonds, and at each charge r²SCAN relaxed the lowest few and some others. The guest replaces no atom, so a slow reaction with the film could end lower. A charge has values only if r²SCAN leaves no loose electron, hole or spin in the film in at least half of the cells, though the film's own bonds may take up or give a pair of electrons. A level under 0 or over the gap lies in a band. Two of the film's atoms count as bonded up to 0.33 Å over their covalent radii's sum, unless both are Si, Ge, B or P and they share two or more N, O or C neighbours. A bond is listed as broken or made only if their distance also changes by over 0.5 Å, and a metal's contacts with metals, Si or Ge aren't listed.", "stablest_charge_at_mid-gap": {"r²SCAN": "0", "r²SCAN+rVV10": "0", "PBEsol": "0", "HSE06": "0", "DD-PBE0": "0"}, "its_mean_energy_of_solution_eV": {"from_its_crystal": {"r²SCAN": 2.08, "r²SCAN+rVV10": 1.87, "PBEsol": 2.08}, "from_the_free_atom": {"r²SCAN": -0.21, "r²SCAN+rVV10": -0.68, "PBEsol": -0.82, "HSE06": -0.01, "DD-PBE0": -0.03}}, "references'_moments_μB": {"the_free_atom": 3.0}, "mean_charge_levels_over_the_valence_edge_eV": {"r²SCAN": {"+3/+1": -0.45, "+1/0": 0.46, "0/−1": 1.95}, "r²SCAN+rVV10": {"+3/+1": -0.46, "+1/0": 0.45, "0/−1": 1.94}, "PBEsol": {"+3/+1": -0.55, "+1/0": 0.57, "0/−1": 1.68}, "HSE06": {"+3/+1": -0.11, "+1/0": 0.93, "0/−1": 2.34}, "DD-PBE0": {"+3/+1": 0.23, "+1/0": 1.26, "0/−1": 2.67}}, "methods_agree_on": {"the_stablest_charge": true, "the_sign_from_its_crystal": true, "the_sign_from_the_free_atom": true}, "by_charge": {"−1": {"mean_from_its_crystal_eV": {"r²SCAN": 2.48, "r²SCAN+rVV10": 2.28, "PBEsol": 2.42}, "mean_from_the_free_atom_eV": {"r²SCAN": 0.2, "r²SCAN+rVV10": -0.27, "PBEsol": -0.48, "HSE06": 0.48, "DD-PBE0": 0.46}, "r²SCAN_lowest_sites": {"cell 1": {"from_its_crystal_eV": 2.55, "charge_correction_in_that_eV": 0.34, "film's_bonds_changed": {"broken": {"Si–C": 1}}, "neighbours_Å": "C 2.40, Si 2.58", "cell's_moment_μB": 0, "highest_filled_level": {"over_the_film's_valence_edge_eV": 2.45, "share_on_the_guest": 0.44}, "atoms_within_3.6_Å_of_the_guest_xyz": "C -0.96 0.28 2.18; Si -2.02 1.49 -0.59; H 2.32 1.00 0.65; H 0.74 -2.37 1.22; H -0.43 -0.46 2.78; H -1.93 -2.27 0.45; H 0.73 -0.58 -2.87; H 2.71 -1.38 0.74; H 1.65 2.22 -1.63; H 1.14 2.74 1.33; Si -2.67 -0.36 1.81; H 2.98 -0.15 -1.30; H -0.30 3.13 -0.97; H -1.63 -1.24 -2.67; C -1.26 3.23 -0.44; H -0.65 -3.39 -0.84"}, "cell 2": {"from_its_crystal_eV": 2.45, "charge_correction_in_that_eV": 0.25, "film's_bonds_changed": {"broken": {"Si–C": 2}}, "neighbours_Å": "C 2.29, Si 2.59, Si 2.70", "cell's_moment_μB": 0, "atoms_within_3.6_Å_of_the_guest_xyz": "C 0.65 0.83 2.03; Si 0.35 2.35 -1.03; H 1.14 -1.54 1.75; Si 2.45 -1.09 -0.31; H 0.10 1.77 2.06; H 0.18 0.16 2.73; H -1.95 -1.78 -0.96; H -1.82 1.92 1.05; H -2.33 -0.25 1.98; H -0.40 0.51 -3.06; C 2.05 -1.96 1.33; H -1.99 0.42 -2.38; H 2.30 -1.88 -1.55; H -0.69 -1.68 2.90; H -0.65 2.66 -2.08; C 2.05 2.22 -1.82"}, "cell 3": {"from_its_crystal_eV": 2.46, "charge_correction_in_that_eV": 0.35, "film's_bonds_changed": {"broken": {"Si–C": 2}, "made": {"Si–C": 1}}, "neighbours_Å": "C 2.31, Si 2.57", "cell's_moment_μB": 0, "highest_filled_level": {"over_the_film's_valence_edge_eV": 2.25, "share_on_the_guest": 0.47}, "atoms_within_3.6_Å_of_the_guest_xyz": "C 0.90 0.90 1.92; Si -1.28 2.23 0.13; H 1.94 0.68 1.73; H 0.26 -2.68 0.07; H -0.27 2.29 -1.93; H 1.48 -2.36 -1.15; H 2.80 -1.11 0.46; C 0.95 -3.15 -0.62; H 0.20 -1.50 3.01; H 2.73 1.88 -0.72; C -1.18 2.82 -1.62; Si 0.73 2.77 1.99; Si 0.63 -0.13 3.44; H -2.14 -1.04 2.61; Si -3.12 1.39 1.02; H -3.38 0.14 -1.16"}}}, "0": {"mean_from_its_crystal_eV": {"r²SCAN": 2.08, "r²SCAN+rVV10": 1.87, "PBEsol": 2.08}, "mean_from_the_free_atom_eV": {"r²SCAN": -0.21, "r²SCAN+rVV10": -0.68, "PBEsol": -0.82, "HSE06": -0.01, "DD-PBE0": -0.03}, "r²SCAN_lowest_sites": {"cell 1": {"from_its_crystal_eV": 2.03, "film's_bonds_changed": {"broken": {"Si–C": 1}}, "neighbours_Å": "C 2.34, Si 2.65", "cell's_moment_μB": 1.0, "guest's_Hirshfeld_moment_μB": 0.66, "lowest_empty_level": {"over_the_film's_valence_edge_eV": 1.83, "share_on_the_guest": 0.45}, "atoms_within_3.6_Å_of_the_guest_xyz": "C -0.98 0.32 2.10; H 2.30 1.06 0.54; Si -2.07 1.52 -0.66; H 0.80 -2.37 1.08; H -0.45 -0.40 2.73; H -1.93 -2.27 0.37; H 2.70 -1.34 0.65; H 0.72 -0.53 -2.97; Si -2.72 -0.32 1.74; H -0.23 3.08 -1.00; H 2.96 -0.10 -1.39; H 1.15 2.79 1.27; H 1.65 2.32 -1.74; H -1.66 -1.17 -2.78; C -1.20 3.20 -0.51; H -0.66 -3.30 -0.94; H 1.26 -0.88 3.22"}, "cell 2": {"from_its_crystal_eV": 2.15, "film's_bonds_changed": {"broken": {"Si–C": 1}}, "neighbours_Å": "C 2.29, Si 2.59", "cell's_moment_μB": 1.0, "guest's_Hirshfeld_moment_μB": 0.65, "highest_filled_level": {"over_the_film's_valence_edge_eV": 0.37, "share_on_the_guest": 0.47}, "lowest_empty_level": {"over_the_film's_valence_edge_eV": 1.71, "share_on_the_guest": 0.46}, "atoms_within_3.6_Å_of_the_guest_xyz": "C 0.83 0.84 1.96; H 1.53 -1.19 1.58; Si 0.51 2.30 -1.09; H -1.64 1.91 0.97; H 0.33 1.81 2.00; H 0.34 0.20 2.69; H -1.71 -1.89 -1.04; H -2.11 -0.25 1.99; H -1.77 0.36 -2.44; H -0.17 0.46 -3.13; C 2.26 -1.95 1.32; H -0.47 -1.72 2.84; H 2.42 -1.89 -1.49; H -0.47 2.62 -2.16; C 2.22 2.11 -1.85; H 1.72 -2.89 1.23"}, "cell 3": {"from_its_crystal_eV": 2.05, "film's_bonds_changed": {"broken": {"Si–C": 2}, "made": {"Si–C": 1}}, "neighbours_Å": "C 2.25, Si 2.60", "cell's_moment_μB": 1.0, "guest's_Hirshfeld_moment_μB": 0.69, "highest_filled_level": {"over_the_film's_valence_edge_eV": 0.26, "share_on_the_guest": 0.44}, "lowest_empty_level": {"over_the_film's_valence_edge_eV": 1.57, "share_on_the_guest": 0.48}, "atoms_within_3.6_Å_of_the_guest_xyz": "C 0.86 0.88 1.89; Si -1.34 2.22 0.12; H 1.91 0.63 1.72; H 0.14 -2.73 0.05; H -0.29 2.23 -1.97; H 1.41 -2.41 -1.14; H 2.82 -1.19 0.39; H 0.16 -1.53 2.92; H 2.68 1.79 -0.74; C 0.86 -3.20 -0.62; C -1.20 2.75 -1.64; Si 0.70 2.76 1.98; Si 0.59 -0.18 3.42; H -2.16 -1.08 2.57; H -3.48 -0.11 0.79; Si -3.16 1.32 1.02; H 2.45 -1.63 2.04"}}}, "+1": {"mean_from_its_crystal_eV": {"r²SCAN": 3.16, "r²SCAN+rVV10": 2.95, "PBEsol": 2.84}, "mean_from_the_free_atom_eV": {"r²SCAN": 0.88, "r²SCAN+rVV10": 0.41, "PBEsol": -0.06, "HSE06": 0.91, "DD-PBE0": 0.9}, "r²SCAN_lowest_sites": {"cell 1": {"from_its_crystal_eV": 3.27, "charge_correction_in_that_eV": 0.25, "film's_bonds_changed": {"broken": {"Si–H": 1}}, "neighbours_Å": "H 1.78, H 1.96, Si 2.67", "cell's_moment_μB": 0, "lowest_empty_level": {"over_the_film's_valence_edge_eV": 0.83, "share_on_the_guest": 0.32}, "atoms_within_3.6_Å_of_the_guest_xyz": "H -1.20 0.60 -1.17; H 0.70 1.83 -0.12; H -2.04 -1.62 -0.34; Si 1.90 0.24 -1.86; H 2.74 0.41 0.40; H 0.43 -0.46 2.89; H -2.66 0.50 1.56; Si 0.85 2.78 -1.48; C 3.18 0.71 -0.55; H -0.07 -2.70 1.92; H 2.42 1.45 1.78; C -3.11 -1.36 -0.43; H -2.66 1.87 -1.08; H -1.26 3.26 -0.40"}, "cell 2": {"from_its_crystal_eV": 3.1, "charge_correction_in_that_eV": 0.24, "film's_bonds_changed": {"broken": {"Si–Si": 1, "Si–C": 1}}, "neighbours_Å": "C 2.19, Si 2.60, Si 2.66, Si 2.71", "cell's_moment_μB": 0, "lowest_empty_level": {"over_the_film's_valence_edge_eV": 1.04, "share_on_the_guest": 0.12}, "atoms_within_3.6_Å_of_the_guest_xyz": "C -1.28 1.03 -1.45; Si -0.44 1.96 1.65; H 0.39 -2.54 -0.67; Si -2.15 -1.21 0.99; H -0.60 1.73 -1.94; H 2.19 0.79 -1.37; Si 0.60 -1.96 1.78; H 1.76 2.25 -0.53; H 2.69 0.60 1.22; H 2.96 -0.47 -0.95; Si -2.61 1.80 -0.32; C -1.11 -2.53 1.83; C 2.52 1.81 -1.19; C 1.32 -0.84 3.00; Si -2.09 0.01 -2.68; H 0.15 3.16 -1.32; Si 2.18 0.78 2.60; H 1.60 -2.89 1.21; C -1.62 3.07 0.67; C -0.21 -3.41 -0.92"}, "cell 3": {"from_its_crystal_eV": 3.1, "charge_correction_in_that_eV": 0.25, "film's_bonds_changed": {"broken": {"Si–H": 1}}, "neighbours_Å": "H 1.79, H 2.06, H 2.23, Si 2.76", "cell's_moment_μB": 0, "lowest_empty_level": {"over_the_film's_valence_edge_eV": 0.98, "share_on_the_guest": 0.3}, "atoms_within_3.6_Å_of_the_guest_xyz": "H 1.18 0.17 1.33; H 1.76 0.42 -1.00; H -1.07 -0.46 1.90; Si 0.51 -2.71 -0.12; H -2.39 1.56 0.46; H 1.03 2.90 -0.55; H -2.62 -1.85 -0.34; Si -2.26 0.26 2.57; Si 2.85 1.53 -1.22; C -3.12 1.07 1.10; H -0.05 -2.79 2.19; H 1.84 -2.26 -2.06"}}}, "+3": {"mean_from_its_crystal_eV": {"r²SCAN": 7.16, "r²SCAN+rVV10": 6.92, "PBEsol": 6.63}, "mean_from_the_free_atom_eV": {"r²SCAN": 4.88, "r²SCAN+rVV10": 4.38, "PBEsol": 3.72, "HSE06": 4.83, "DD-PBE0": 4.81}, "r²SCAN_lowest_sites": {"cell 1": {"from_its_crystal_eV": 7.35, "charge_correction_in_that_eV": 2.01, "film's_bonds_changed": {"broken": {"Si–Si": 1, "Si–C": 2, "Si–H": 1}, "made": {"Si–H": 3, "Si–C": 1}}, "neighbours_Å": "C 2.31, C 2.37, Si 2.63", "cell's_moment_μB": 0, "atoms_within_3.6_Å_of_the_guest_xyz": "C -0.89 2.02 0.70; C -1.50 -0.45 -1.78; H -2.16 0.35 -1.43; Si 1.01 1.68 -1.76; H -0.75 1.88 1.76; H -1.96 1.95 0.54; H 0.50 0.53 3.06; H 0.72 -0.77 -3.03; H 2.30 0.22 2.36; Si -0.64 0.12 -3.33; H 3.03 -1.41 -0.89; H 2.71 2.00 0.88; H -2.28 2.21 -1.44; H 3.57 0.00 0.04; H -2.55 1.14 2.22"}, "cell 2": {"from_its_crystal_eV": 7.14, "charge_correction_in_that_eV": 1.61, "film's_bonds_changed": {"broken": {"Si–C": 1, "Si–H": 1, "Si–Si": 1}}, "neighbours_Å": "H 1.79, C 2.23, Si 2.64", "cell's_moment_μB": 0, "atoms_within_3.6_Å_of_the_guest_xyz": "H -0.29 0.35 1.73; C -0.98 -1.97 0.33; H -0.71 2.40 0.13; Si 2.18 -1.22 0.87; H -2.05 -1.75 0.23; H -0.79 -2.25 1.37; H 2.01 0.55 2.00; H 1.19 -1.10 -2.50; H -2.58 -0.49 -1.55; H 1.16 2.53 -1.58; H 2.95 -0.57 -1.23; H -0.28 2.24 2.45; Si -0.61 -3.28 -0.89; C -1.38 3.26 0.11; H 0.26 -0.06 -3.56; H 2.79 2.22 -0.12"}, "cell 3": {"from_its_crystal_eV": 6.98, "charge_correction_in_that_eV": 1.8, "film's_bonds_changed": {"broken": {"Si–Si": 1, "Si–H": 1}, "made": {"Si–C": 1}}, "neighbours_Å": "H 1.79, H 2.01, Si 2.73", "cell's_moment_μB": 0, "lowest_empty_level": {"over_the_film's_valence_edge_eV": -0.45, "share_on_the_guest": 0.34}, "atoms_within_3.6_Å_of_the_guest_xyz": "H 0.63 -0.31 -1.65; H 1.88 0.61 0.36; Si 0.66 -2.56 0.72; H -2.10 1.52 1.33; H -1.72 -1.82 -1.51; H -2.49 -1.82 0.58; H -0.74 -0.32 3.04; H 1.17 3.03 0.41; H 0.42 -2.00 -2.64; H 2.21 -2.32 -1.13; Si 3.00 1.68 -0.21; H -0.30 3.38 -0.91; H 0.21 2.61 -2.35"}}}}, "charges_with_no_value": {"+2": "In r²SCAN a hole lies in the film, or in a new bond between its anions, in most or all of the cells."}, "notes_on_the_results": {"doubts": ["At charge +3 in cell 2, in r²SCAN, r²SCAN+rVV10, PBEsol and HSE06, a hole lies in the film, or in a new bond between its anions."]}, "run_times": ["the guest's starting places, by geometry alone, 3 runs: 17 to 24 s each on 4 vCPUs (AMD EPYC 9755).", "relaxations with a learned potential, and not DFT, 30 runs (145 atoms): 3 to 33 s each on one shared H100.", "relaxations at each charge, in r²SCAN at the searches' cutoff, in our DFT code, 3 runs (145 atoms): 114 to 173 s each on one H100.", "single points in r²SCAN, then r²SCAN+rVV10, then PBEsol, with the search for lower states, in our DFT code, 15 runs (144 to 145 atoms): 31 to 278 s each on 8 vCPUs (AMD EPYC, AMD EPYC 9755).", "single points in HSE06, then DD-PBE0, with the search for lower states, in our DFT code, 3 runs (144 atoms): 13 to 19 s each on one H200.", "relaxations at each charge, in r²SCAN at the searches' cutoff, in our DFT code (145 atoms): 575 s on 4 vCPUs (AMD EPYC 9755).", "single points in HSE06, then DD-PBE0, with the search for lower states, in our DFT code, 12 runs (145 atoms): 18 to 36 s each on one H100.", "relaxations of the film with the guest taken out, in r²SCAN at the searches' cutoff, in our DFT code, 3 runs (144 atoms): 493 to 587 s each on 4 vCPUs (AMD EPYC 9755).", "single points in r²SCAN, with the search for lower states, in our DFT code, 2 runs (144 atoms): 108 to 115 s each on 8 vCPUs (AMD EPYC 9755).", "the free atom in r²SCAN, in our DFT code (1 atoms): 50 s on 8 vCPUs (AMD EPYC).", "the free atom in r²SCAN+rVV10, in our DFT code (1 atoms): 84 s on 8 vCPUs (AMD EPYC).", "the free atom in PBEsol, in our DFT code (1 atoms): 26 s on 8 vCPUs (AMD EPYC).", "the free atom in HSE06, in our DFT code (1 atoms): 40 s on 8 vCPUs (AMD EPYC).", "the free atom in DD-PBE0, in our DFT code (1 atoms): 45 s on 8 vCPUs (AMD EPYC).", "the guest's own crystal, relaxed in r²SCAN, in our DFT code (2 atoms): 26 s on 8 vCPUs (AMD EPYC).", "the guest's own crystal, relaxed in r²SCAN+rVV10, in our DFT code (2 atoms): 35 s on 8 vCPUs (AMD EPYC).", "the guest's own crystal, relaxed in PBEsol, in our DFT code (2 atoms): 16 s on 8 vCPUs (AMD EPYC)."]}